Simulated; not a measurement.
{"material": "amorphous SiO₂/largely crystalline HfO₂ with an oxide layer of 75% Ho and 25% Nb", "family": "dipole layers between amorphous silica and largely crystalline hafnia", "design": {"dopant": "Nb", "codopant": "Ho", "share": 75}, "added_cations_1e14_per_cm2": {"Ho": 5.44, "Nb": 1.81}, "method": "Learned potentials made this structure. NEP89 quenched the two films, and PET-MAD relaxed them, and then, with every mass set to 25 u, melted the middle of the stack at 5000 K, held it at 3200 K for 4.5 ps, cooled it to 1400 K in 9 ps and then to 100 K, and relaxed it. r²SCAN in our DFT code at 500 eV (PAW, Γ point, dipole correction) then relaxed it for up to 12 steps, towards 0.12 eV/Å. Atoms tagged 0 stayed where the potentials put them, and those tagged 2 moved as one body. The undoped stacks' and crystalline oxides' values were calculated beforehand in our DFT code, with the same PAW files. A threshold shift is the vacuum step of a blank, which is the same stack with a layer of HfO₂, less this stack's. The learned potential is poor for open 4f shells, so it melted Y in place of Ho, and only the DFT relaxation tells the two apart. There Ho is trivalent, with its 4f electrons held in the core, so their levels are left out of the gap.", "check_against_measurements": "This method missed its check: for six elements, differences between mean shifts were 0.32 V off, where 0.25 was allowed and predicting no change gives 0.44. That supports a large change's direction, and not its size. The other quantities are unchecked. No measured shift was compared for Ho. No measured shift was compared for Nb.", "limits": "There is no silicon channel, gate metal or fixed charge, and the layer was put at the interface by hand. The potentials have no explicit long-range electrostatics. PET-MAD's energies favour large dipoles more than r²SCAN's do, so it probably exaggerates differences between layers. The slab's free faces can set its gap. The melt's height is fixed by an assumed volume for each oxide, which the added thickness mostly repeats.", "note": "This is one small glass. Its step scatters from glass to glass by 0.6 to 1.2 V, depending on the layer, so only the mean of many is a prediction. A state's shares are as our DFT code divides it among the atoms, and another division would give other shares.", "caution": "Some of these results are doubtful; see the notes after them.", "zero_of_the_shifts": "The blank only adds HfO₂ to HfO₂, which should shift nothing, yet its vacuum step lies 0.26 ± 0.05 V from that of the stack with no layer, for an unknown cause. So the zero of these shifts is unsure by about that much, and those from the blank were mostly more negative than the measured ones.", "threshold_shift_of_all_cells_V": {"mean": -0.393, "standard_error": 0.077, "cells": 127, "mean_from_the_stack_with_no_layer": -0.137}, "r2SCAN": {"vacuum_step_hafnia_less_silica_eV": -2.265, "slab_gap_eV": 3.396, "highest_filled_state_shares": {"O": 0.95, "Si": 0.03, "Hf": 0.0, "Nb": 0.0, "Ho": 0.02}, "lowest_empty_state_shares": {"O": 0.34, "Si": 0.01, "Hf": 0.03, "Nb": 0.59, "Ho": 0.03}, "threshold_shift_V": 0.489, "largest_force_left_eV_per_angstrom": 0.118, "dopants": {"Ho": {"effective_coordination_number": 4.98, "oxygen_bond_angstrom": 2.228, "share_of_its_oxygens_on_Si": 0.4, "share_of_its_oxygens_on_Hf": 0.64}, "Nb": {"effective_coordination_number": 4.54, "oxygen_bond_angstrom": 1.92, "share_of_its_oxygens_on_Si": 0.18, "share_of_its_oxygens_on_Hf": 0.73}}, "Si_O_Si_bridges": 43, "oxygens_on_one_Si": 10, "O_O_bonds": 0}, "structure_from_the_learned_potentials": {"cell_angstrom": [10.5, 10.5, 30.0], "elements": "O O Si O Si Si Si O O O O Si O O O O O O O Si O Si O Si O Si Si O O Si O Si O O O O O Si O O Si O Si Si O O Si O O O O Si Si O O O Si O Si O O O O O O O O Si O Si Si O O O O O Hf O O Hf Hf Hf O O Hf O O O O O Hf O O Hf Hf Hf Hf O O O O O Hf O Hf O O O Hf O O O O O O O Hf Hf Hf Hf Hf O Hf Hf O O O O O O Hf O O Hf O O O Hf O O Hf O O O Nb O O O O Ho Ho Ho O O O Ho Nb O O O O O Ho O O Ho", "tags": "1010111001001001011010101001001001000011101110100000010011100111011000101121211111112112222112121211112112212112222211111121211111112111122111111111111111111111111111", "positions_angstrom": [[3.548, 1.258, 10.209], [4.858, 1.587, 7.853], [4.951, 6.803, 9.722], [4.294, 5.002, 6.931], [0.208, 4.648, 11.854], [4.272, 5.685, 14.206], [0.958, 10.174, 13.145], [9.667, 4.363, 6.336], [8.791, 8.791, 8.479], [0.435, 3.736, 13.159], [9.619, 6.216, 7.999], [8.195, 3.984, 6.956], [4.075, 5.795, 10.64], [8.882, 0.385, 5.384], [7.023, 5.058, 6.6], [9.619, 4.068, 10.826], [2.601, 3.229, 6.12], [4.241, 1.648, 12.77], [7.527, 2.256, 10.457], [2.325, 1.642, 6.22], [2.118, 0.131, 12.14], [7.65, 1.052, 6.23], [0.124, 8.896, 12.444], [9.894, 7.629, 8.735], [4.503, 9.738, 11.748], [5.708, 5.776, 7.188], [1.197, 8.036, 6.46], [8.262, 5.277, 13.696], [0.794, 8.129, 8.057], [0.125, 5.529, 6.905], [5.794, 7.796, 10.618], [8.999, 10.402, 8.485], [2.305, 1.253, 7.824], [3.72, 7.016, 14.911], [0.942, 1.291, 5.478], [7.701, 0.554, 7.782], [5.988, 5.991, 8.776], [3.509, 1.893, 8.73], [6.77, 10.207, 10.589], [6.803, 8.699, 12.847], [2.753, 5.829, 11.517], [0.524, 9.231, 5.607], [5.993, 9.125, 11.53], [3.641, 0.617, 11.721], [0.002, 6.204, 12.465], [8.339, 3.732, 8.553], [0.446, 7.544, 11.621], [3.242, 3.494, 8.74], [4.696, 9.592, 7.296], [5.389, 7.23, 6.526], [7.774, 2.646, 6.177], [4.857, 0.524, 6.595], [4.173, 8.086, 7.204], [7.186, 4.595, 11.316], [3.883, 7.493, 8.698], [3.593, 0.827, 5.612], [8.128, 3.722, 10.233], [8.528, 9.707, 15.633], [6.962, 4.588, 12.975], [1.544, 5.079, 7.565], [6.196, 0.616, 5.697], [8.25, 0.739, 12.476], [3.058, 5.456, 13.07], [10.084, 7.451, 10.3], [0.556, 6.672, 5.839], [9.229, 0.385, 9.999], [1.601, 4.808, 11.016], [10.387, 0.167, 5.964], [2.803, 8.039, 6.343], [2.924, 4.26, 7.335], [7.937, 0.769, 10.937], [10.269, 0.291, 7.575], [5.053, 2.786, 21.324], [8.456, 1.184, 21.784], [6.097, 4.57, 22.792], [4.667, 9.627, 17.504], [1.822, 6.317, 23.769], [5.03, 6.333, 21.329], [9.243, 2.927, 15.337], [1.355, 6.399, 20.072], [10.022, 2.648, 17.392], [3.842, 0.835, 18.199], [2.12, 9.992, 18.154], [8.464, 8.033, 21.834], [9.508, 1.068, 23.547], [7.282, 3.202, 20.14], [9.995, 9.643, 18.899], [6.096, 1.07, 22.799], [8.294, 2.818, 23.893], [3.152, 8.068, 23.73], [6.985, 6.323, 22.174], [0.813, 4.181, 15.929], [7.552, 8.112, 18.169], [1.823, 9.814, 23.772], [4.08, 8.059, 21.869], [6.986, 2.819, 22.174], [1.336, 2.718, 20.209], [8.292, 6.312, 23.889], [0.584, 4.586, 20.491], [9.1, 4.444, 17.586], [0.421, 0.912, 20.561], [0.454, 8.131, 20.653], [9.509, 4.568, 23.534], [4.722, 6.773, 17.562], [5.451, 3.249, 19.182], [3.148, 1.066, 23.72], [0.071, 2.81, 22.83], [7.586, 6.314, 20.165], [6.986, 9.82, 22.177], [8.552, 4.579, 21.802], [2.562, 6.264, 21.837], [8.291, 9.814, 23.9], [0.07, 6.316, 22.833], [0.07, 9.814, 22.842], [6.095, 8.07, 22.801], [0.783, 4.563, 24.606], [4.082, 4.592, 21.855], [4.09, 1.022, 21.9], [6.751, 9.823, 16.819], [8.931, 4.683, 19.734], [9.242, 5.044, 15.545], [6.318, 8.179, 15.936], [9.508, 8.068, 23.542], [8.88, 8.02, 19.823], [3.15, 4.57, 23.718], [3.005, 8.158, 19.896], [2.994, 1.096, 20.044], [9.767, 2.753, 19.494], [7.684, 9.804, 20.241], [1.508, 2.812, 18.229], [3.19, 8.053, 17.812], [2.564, 9.81, 21.906], [0.782, 1.068, 24.616], [8.972, 0.798, 19.74], [6.346, 4.813, 18.229], [5.563, 1.231, 19.055], [1.626, 7.983, 16.614], [1.822, 2.815, 23.767], [0.781, 8.063, 24.614], [5.024, 9.794, 21.348], [1.476, 9.766, 20.081], [3.696, 4.185, 19.777], [2.245, 6.163, 18.337], [2.573, 2.855, 21.906], [6.54, 6.559, 17.53], [6.697, 3.141, 13.677], [4.234, 2.655, 17.408], [4.2, 4.467, 15.276], [9.947, 6.866, 15.196], [8.125, 1.239, 14.439], [0.183, 9.679, 16.61], [7.793, 7.701, 14.419], [2.068, 7.35, 11.536], [5.705, 5.622, 13.39], [2.576, 2.306, 14.881], [1.581, 7.288, 14.584], [0.834, 2.539, 14.639], [8.627, 1.181, 17.782], [0.514, 1.289, 16.214], [7.457, 5.94, 16.023], [6.229, 0.837, 15.609], [1.363, 9.465, 14.543], [4.826, 2.369, 14.652], [0.11, 0.994, 13.601], [9.939, 6.412, 19.172], [2.806, 4.347, 17.18]]}, "structure_after_r2SCAN": {"cell_angstrom": [10.5, 10.5, 30.0], "elements": "O O Si O Si Si Si O O O O Si O O O O O O O Si O Si O Si O Si Si O O Si O Si O O O O O Si O O Si O Si Si O O Si O O O O Si Si O O O Si O Si O O O O O O O O Si O Si Si O O O O O Hf O O Hf Hf Hf O O Hf O O O O O Hf O O Hf Hf Hf Hf O O O O O Hf O Hf O O O Hf O O O O O O O Hf Hf Hf Hf Hf O Hf Hf O O O O O O Hf O O Hf O O O Hf O O Hf O O O Nb O O O O Ho Ho Ho O O O Ho Nb O O O O O Ho O O Ho", "tags": "1010111001001001011010101001001001000011101110100000010011100111011000101121211111112112222112121211112112212112222211111121211111112111122111111111111111111111111111", "positions_angstrom": [[3.598, 1.242, 10.19], [4.858, 1.587, 7.853], [5.005, 6.862, 9.704], [4.294, 5.002, 6.931], [0.271, 4.782, 11.812], [4.363, 5.795, 14.29], [1.018, 10.195, 13.025], [9.667, 4.363, 6.336], [8.791, 8.791, 8.479], [0.435, 3.831, 13.092], [9.619, 6.216, 7.999], [8.195, 3.984, 6.956], [4.182, 5.92, 10.736], [8.882, 0.385, 5.384], [7.023, 5.058, 6.6], [9.663, 4.272, 10.77], [2.601, 3.229, 6.12], [4.48, 1.558, 12.683], [7.649, 2.356, 10.558], [2.325, 1.642, 6.22], [2.229, 0.177, 12.116], [7.65, 1.052, 6.23], [0.121, 9.039, 12.249], [9.894, 7.629, 8.735], [4.522, 9.635, 11.691], [5.708, 5.776, 7.188], [1.197, 8.036, 6.46], [8.312, 5.398, 13.562], [0.794, 8.129, 8.057], [0.125, 5.529, 6.905], [5.94, 7.883, 10.46], [8.999, 10.402, 8.485], [2.305, 1.253, 7.824], [3.755, 6.928, 15.322], [0.942, 1.291, 5.478], [7.701, 0.554, 7.782], [5.988, 5.991, 8.776], [3.509, 1.893, 8.73], [6.741, 10.345, 10.575], [6.879, 8.688, 12.746], [2.822, 6.019, 11.536], [0.524, 9.231, 5.607], [6.061, 9.155, 11.455], [3.76, 0.573, 11.673], [0.13, 6.33, 12.471], [8.339, 3.732, 8.553], [0.482, 7.647, 11.542], [3.242, 3.494, 8.74], [4.696, 9.592, 7.296], [5.389, 7.23, 6.526], [7.774, 2.646, 6.177], [4.857, 0.524, 6.595], [4.173, 8.086, 7.204], [7.18, 4.716, 11.254], [3.883, 7.493, 8.698], [3.593, 0.827, 5.612], [8.167, 3.826, 10.222], [8.666, 9.671, 15.437], [6.978, 4.715, 12.908], [1.544, 5.079, 7.565], [6.196, 0.616, 5.697], [8.29, 0.698, 12.47], [3.115, 5.885, 13.155], [10.058, 7.394, 10.292], [0.556, 6.672, 5.839], [9.235, 0.405, 9.988], [1.734, 4.906, 11.088], [10.387, 0.167, 5.964], [2.803, 8.039, 6.343], [2.924, 4.26, 7.335], [7.971, 0.827, 10.942], [10.269, 0.291, 7.575], [5.254, 2.723, 21.047], [8.65, 1.158, 21.521], [6.283, 4.517, 22.505], [4.777, 9.582, 17.15], [2.008, 6.263, 23.482], [5.236, 6.272, 21.039], [9.36, 2.941, 15.202], [1.618, 6.385, 19.763], [10.228, 2.634, 17.17], [3.996, 0.762, 17.883], [2.318, 9.952, 17.856], [8.646, 7.889, 21.526], [9.693, 1.015, 23.26], [7.494, 3.11, 19.873], [10.244, 9.63, 18.68], [6.281, 1.017, 22.512], [8.479, 2.764, 23.606], [3.338, 8.015, 23.443], [7.171, 6.269, 21.887], [0.967, 4.115, 15.809], [7.903, 8.185, 17.9], [2.008, 9.761, 23.485], [4.256, 8.005, 21.558], [7.172, 2.766, 21.887], [1.589, 2.672, 19.95], [8.477, 6.259, 23.602], [0.851, 4.556, 20.226], [9.246, 4.418, 17.43], [0.659, 0.872, 20.336], [0.688, 8.094, 20.406], [9.695, 4.515, 23.247], [5.127, 6.968, 17.851], [5.632, 3.111, 18.904], [3.334, 1.013, 23.433], [0.256, 2.757, 22.543], [7.719, 6.267, 19.648], [7.171, 9.767, 21.89], [8.714, 4.624, 21.512], [2.77, 6.218, 21.555], [8.477, 9.761, 23.613], [0.256, 6.262, 22.546], [0.255, 9.761, 22.555], [6.281, 8.017, 22.514], [0.968, 4.51, 24.32], [4.272, 4.533, 21.57], [4.282, 0.956, 21.624], [6.871, 9.752, 16.662], [9.227, 4.628, 19.49], [9.285, 5.037, 15.387], [6.428, 8.158, 15.752], [9.693, 8.015, 23.255], [9.15, 8.012, 19.532], [3.336, 4.517, 23.432], [3.189, 8.11, 19.589], [3.225, 1.027, 19.771], [10.015, 2.723, 19.282], [7.933, 9.768, 20.015], [1.727, 2.702, 17.979], [3.389, 7.975, 17.398], [2.776, 9.754, 21.632], [0.968, 1.015, 24.329], [9.213, 0.778, 19.511], [6.41, 4.633, 17.924], [5.774, 1.096, 18.706], [1.588, 7.948, 16.52], [2.007, 2.762, 23.48], [0.967, 8.009, 24.327], [5.229, 9.734, 21.054], [1.708, 9.72, 19.782], [3.833, 4.054, 19.516], [2.537, 6.089, 18.04], [2.793, 2.783, 21.649], [6.829, 6.473, 17.623], [6.742, 3.281, 13.618], [4.402, 2.566, 17.104], [4.27, 4.42, 15.11], [10.051, 6.828, 15.089], [8.29, 1.193, 14.415], [0.255, 9.68, 16.419], [7.901, 7.706, 14.299], [2.099, 7.497, 11.393], [5.759, 5.794, 13.42], [2.714, 2.313, 14.572], [1.594, 7.24, 14.539], [0.969, 2.545, 14.448], [8.871, 1.14, 17.561], [0.667, 1.269, 15.99], [7.604, 5.96, 15.964], [6.402, 0.835, 15.484], [1.395, 9.397, 14.386], [5.004, 2.339, 14.544], [0.177, 1.018, 13.459], [10.193, 6.37, 18.945], [2.955, 4.247, 16.948]]}, "notes_on_the_results": {"known_limit": "Where our DFT code holds a lanthanide's 4f shell in the core, it uses pslibrary's PAW files with an added f projector. That projector was set by agreement with VASP, so a repeat in VASP isn't wholly independent. "}, "run_times": ["melt and quench of 2 cells with the learned potential PET-MAD, 64 runs (166 atoms): 2,017 to 4,886 s each on 4 vCPUs (AMD EPYC, Intel Xeon).", "r²SCAN relaxation in our DFT code, 128 runs (166 atoms): 128 to 1,450 s each on 16 vCPUs (AMD EPYC, Intel Xeon).", "HSE06 single point in our DFT code, 4 runs (166 atoms): 413 to 630 s each on 16 vCPUs (AMD EPYC)."]}